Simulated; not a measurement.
{"formula": "KLiZnP2O7", "space_group": "Pmc2_1", "property": "relaxed structure and formation energy", "method": {"name": "r²SCAN", "program": "dft", "known_error": "On oxides and halides in our tests, it missed measured formation enthalpies by 0.07 eV per atom and volumes by 1% on average. Its competing phases and elements may have used any of our builds. Put on one zero, their energies agreed within 0.13 meV per atom in nine of ten, but about one magnetic run in fifty ended in another state."}, "notes": ["A learned potential took the relaxation's first steps, and DFT finished it. No distortion of lower symmetry was looked for, except any that an order of spins or orbitals brings, so the crystal may be unstable against one.", "The hull is built from a list of measured and predicted phases of these elements, in the same method. Most of those were relaxed by a learned potential and then loosely by DFT, which in a few left the potential's cell as it was.", "A label such as K1 counts that element's sites, in the structure's order.", "The gap in r²SCAN is typically 20 to 30% too narrow, by our tests."], "values": {"formation_energy_eV_per_atom": -2.394, "energy_above_hull_meV_per_atom": 0, "cohesive_energy_eV_per_atom": 4.94, "band_gap_eV": 5.11, "gap_is_direct": false, "least_direct_gap_eV": 5.18, "density_g_per_cm3": 2.95, "volume_Å3_per_atom": 13.4, "magnetic_order": "none", "dimensions_of_bonding": 3, "is_polar": true, "nearest_neighbours_Å": {"P–O": 1.5, "Li–O": 1.9, "Zn–O": 1.93, "K–O": 2.79}, "neighbours": {"K1": "10 O at 2.79 to 3.49 Å [3 more O at 3.63 to 3.69 Å]", "K2": "12 O at 2.86 to 3.57 Å [1 more O at 3.75 Å]", "Li": "4 O (2 at 1.90, 1 at 1.93 and 1 at 1.94 Å) [LiO₄ tetrahedron, angles 104 to 126°]", "Zn": "4 O (2 at 1.93, 1 at 1.95 and 1 at 1.96 Å) [ZnO₄ tetrahedron, angles 104 to 126°]", "P1 and P2": "4 O at 1.50 to 1.62 Å", "O1 and O2": "2 P at 1.62 Å (128 to 129° apart) and 1 K at 3.05 to 3.18 Å", "O3": "1 P at 1.53 Å, 1 Zn at 1.93 Å (P–O–Zn 128°) and 2 K at 3.06 and 3.17 Å", "O4": "1 P at 1.50 Å, 1 Li at 1.90 Å and 2 K at 2.79 and 3.48 Å", "O5": "1 P at 1.53 Å, 1 Li at 1.94 Å and 1 Zn at 1.95 Å", "O6": "1 P at 1.53 Å, 1 Li at 1.93 Å, 1 Zn at 1.96 Å and 1 K at 3.52 Å", "O7": "1 P at 1.53 Å, 1 Zn at 1.93 Å (P–O–Zn 124°) and 2 K at 2.86 and 3.44 Å", "O8": "1 P at 1.50 Å, 1 Li at 1.90 Å and 2 K at 3.11 and 3.15 Å"}, "shortest_distances_of_other_pairs_Å": {"Li–Zn": 3.27, "K–P": 3.69, "K–Li": 3.78, "K–Zn": 3.82}, "lowest_mixture_of_other_formulas": [{"formula": "LiZnPO4", "space_group": "R3", "share_of_atoms": 0.389, "formation_energy_eV_per_atom": -2.335, "structure_is_from": "the Materials Project"}, {"formula": "K2ZnP2O7", "space_group": "P4_2/mnm", "share_of_atoms": 0.333, "formation_energy_eV_per_atom": -2.386, "structure_is_from": "the Materials Project"}, {"formula": "KLiP2O6", "space_group": "C2/c", "share_of_atoms": 0.278, "formation_energy_eV_per_atom": -2.462, "structure_is_from": "the Materials Project"}], "energy_above_that_mixture_meV_per_atom": -7}, "measured": ["Measured: volume 13.45 Å³/atom (diffraction)."], "structure": {"cell": {"a": 12.424, "b": 5.054, "c": 10.24}, "sites": [["K", "2a", 0, 0.0097, 0], ["K", "2b", 0.5, 0.5075, 0.2757], ["Li", "4c", 0.2509, 0.4632, 0.9868], ["Zn", "4c", 0.2493, 0.0387, 0.2835], ["P", "4c", 0.1174, 0.4733, 0.7304], ["P", "4c", 0.3825, 0.0307, 0.5359], ["O", "2a", 0, 0.4493, 0.2879], ["O", "2b", 0.5, 0.0592, 0.9835], ["O", "4c", 0.1245, 0.172, 0.7423], ["O", "4c", 0.1265, 0.4252, 0.0934], ["O", "4c", 0.1951, 0.391, 0.3256], ["O", "4c", 0.3057, 0.1173, 0.9443], ["O", "4c", 0.3747, 0.078, 0.1749], ["O", "4c", 0.3735, 0.3259, 0.5269]], "relaxed_in": "r²SCAN", "before_relaxation": {"source": "a calculated one from the Materials Project", "space_group": "Pmc2_1", "cell": {"a": 12.6, "b": 5.158, "c": 10.442}, "sites": [["K", "2a", 0, 0.0021, 0], ["K", "2b", 0.5, 0.4913, 0.266], ["Li", "4c", 0.2501, 0.4615, 0.9844], ["Zn", "4c", 0.2487, 0.0323, 0.2826], ["P", "4c", 0.1174, 0.481, 0.7289], ["P", "4c", 0.3822, 0.0347, 0.534], ["O", "2a", 0, 0.4447, 0.2853], ["O", "2b", 0.5, 0.0552, 0.9854], ["O", "4c", 0.1255, 0.1836, 0.7415], ["O", "4c", 0.1265, 0.4188, 0.0935], ["O", "4c", 0.193, 0.3822, 0.3244], ["O", "4c", 0.3075, 0.1162, 0.943], ["O", "4c", 0.3729, 0.0703, 0.172], ["O", "4c", 0.3727, 0.3257, 0.523]]}}, "notes_on_the_results": {"notes": ["Through its 4 O, Li shares corners with 2 Zn and 4 P. Through its 4 O, Zn shares corners with 2 Li and 4 P. Through its 4 O, each P shares corners with 2 Li, 2 Zn and 1 P (P–O–P 128 to 129°). That count leaves out K.", "The formation energy is relative to bcc K, bcc Li, hcp Zn, black P (measured enthalpies usually start from red P or else from white P, which lies higher) and O₂ molecules.", "Another structure of this formula, one from the Materials Project in space group Pc, lies 1 meV per atom below the crystal, which counts as a tie, and its volume is about 2% smaller.", "The relaxed crystal is itself among the listed phases, one from the Materials Project, and the Materials Project or the COD lists a sample in its space group.", "No moments survive from a start with parallel spins.", "The band gap is indirect, from a point near k = (0, 0.36, 0) to Γ. The least direct gap lies at Γ. Here k is in the reciprocal axes of the conventional cell."]}, "run_times": {"relaxation_and_ground_state": ["The learned potential PET-MAD, first guess at the structure, which DFT may not use (48 atoms): 16 s on 4 vCPUs (AMD EPYC).", "r²SCAN single point, 2 runs (48 atoms): 16 s (16 k-points, spin-polarised) and 33 s (72 k-points) on 16 vCPUs (AMD EPYC).", "r²SCAN relaxation (48 atoms, 16 k-points, 6 steps): 25 s on 16 vCPUs (AMD EPYC).", "r²SCAN single point with band energies, 3 runs (48 atoms, 16 k-points): from 15 s (bands at 8 k-points) to 36 s (bands at 52 k-points) on 16 vCPUs (AMD EPYC), summing to 68 s.", "Together these used 39 vCPU-minutes."]}}